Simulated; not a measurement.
{"material": "amorphous SiO₂/largely crystalline HfO₂ with an oxide layer of Sm, at 10.9×10¹⁴ cations/cm²", "family": "thinner and thicker dipole layers between amorphous silica and largely crystalline hafnia", "design": {"dopant": "Sm", "codopant": null, "share": 50, "cations": 12}, "added_cations_1e14_per_cm2": {"Sm": 10.88}, "method": "Learned potentials made this structure. NEP89 quenched the two films, and PET-MAD relaxed them, and then, with every mass set to 25 u, melted the middle of the stack at 5000 K, held it at 3200 K for 4.5 ps, cooled it to 1400 K in 9 ps and then to 100 K, and relaxed it. r²SCAN in our DFT code at 500 eV (PAW, Γ point, dipole correction) then relaxed it for up to 12 steps, towards 0.12 eV/Å. Atoms tagged 0 stayed where the potentials put them, and those tagged 2 moved as one body. The undoped stacks' and crystalline oxides' values were calculated beforehand in our DFT code, with the same PAW files. A threshold shift is the vacuum step of a blank, which is the same stack with a layer of HfO₂, less this stack's. The learned potential is poor for open 4f shells, so it melted Y in place of Sm, and only the DFT relaxation tells the two apart. There Sm is trivalent, with its 4f electrons held in the core, so their levels are left out of the gap. The blank's layer has as many cations as this one. What HSE06 adds to the blank is taken from a blank with eight. No cell was tested for whether bonds still join the silica to the hafnia.", "check_against_measurements": "At this dose the method failed its check. With La, Al and Y, mean shifts from the blank were 0.37 V off, where predicting no shift gives 0.29, though the three came out in the measured order. From the stack with no layer, which wasn't the check's zero, they were 0.20 V off. The measured values were interpolated or scaled from other doses, and the other elements and quantities are unchecked at this one. No measured shift was compared for Sm.", "limits": "There is no silicon channel, gate metal or fixed charge, and the layer was put at the interface by hand. The potentials have no explicit long-range electrostatics. PET-MAD's energies favour large dipoles more than r²SCAN's do, so it probably exaggerates differences between layers. The slab's free faces can set its gap. The melt's height is fixed by an assumed volume for each oxide, which the added thickness mostly repeats.", "note": "This is one small glass. Its step scatters from glass to glass by 0.6 to 1.2 V, depending on the layer, so only the mean of many is a prediction. A state's shares are as our DFT code divides it among the atoms, and another division would give other shares.", "caution": "Some of these results are doubtful; see the notes after them.", "zero_of_the_shifts": "The blank only adds HfO₂ to HfO₂, which should shift nothing, yet its vacuum step lies 0.41 ± 0.05 V from that of the stack with no layer, for an unknown cause. So the zero of these shifts is unsure by about that much, and those from the blank were mostly more negative than the measured ones.", "threshold_shift_of_all_cells_V": {"mean": -0.687, "standard_error": 0.083, "cells": 125, "mean_from_the_stack_with_no_layer": -0.275}, "r2SCAN": {"vacuum_step_hafnia_less_silica_eV": -0.746, "slab_gap_eV": 3.768, "highest_filled_state_shares": {"Si": 0.0, "O": 0.93, "Hf": 0.0, "Sm": 0.06}, "lowest_empty_state_shares": {"Si": 0.02, "O": 0.52, "Hf": 0.32, "Sm": 0.14}, "threshold_shift_V": -1.167, "largest_force_left_eV_per_angstrom": 0.099, "dopants": {"Sm": {"effective_coordination_number": 5.08, "oxygen_bond_angstrom": 2.319, "share_of_its_oxygens_on_Si": 0.25, "share_of_its_oxygens_on_Hf": 0.61}}, "Si_O_Si_bridges": 44, "oxygens_on_one_Si": 8, "O_O_bonds": 0}, "structure_from_the_learned_potentials": {"cell_angstrom": [10.5, 10.5, 31.0], "elements": "Si O Si O O O O O O Si O O O O Si Si O Si O Si O O O O Si O Si Si O O Si O O Si Si Si O O O Si O Si O O O Si Si Si Si O O O O O O O O O O O Si Si O O Si O O Si O O O O O O O Hf Hf O O Hf O O O Hf O O Hf O Hf O O Hf O Hf O O Hf Hf O O Hf O O Hf O O O O Hf Hf Hf O O O O O Hf O Hf O O O O O O O O Hf Hf O O O Hf Hf Hf O O O O O O Hf Hf O Sm O O Sm O Sm O O O Sm O O O O O O Sm Sm Sm O Sm O O Sm O Sm O Sm Sm O", "tags": "000101000011010100011110011110011111011001010010000110010001110111100011112121111121212121212111112212112121222211122122222112111221221212221222111111111111111111111111111111", "positions_angstrom": [[9.522, 5.212, 6.571], [1.116, 10.161, 7.781], [8.882, 2.516, 6.564], [2.191, 4.881, 10.254], [2.77, 6.05, 5.738], [6.045, 2.213, 11.059], [8.828, 3.955, 5.787], [6.67, 3.954, 9.137], [2.35, 8.626, 5.856], [1.227, 9.735, 6.192], [0.473, 5.526, 12.052], [1.67, 2.881, 15.958], [7.623, 1.512, 6.297], [4.252, 8.291, 10.168], [9.323, 7.994, 6.511], [3.451, 4.549, 9.281], [2.025, 3.406, 5.476], [4.542, 7.228, 9.021], [2.175, 1.933, 7.527], [2.616, 0.446, 11.445], [8.919, 1.069, 10.816], [0.54, 1.719, 9.513], [9.735, 9.354, 10.024], [5.944, 7.46, 8.203], [6.15, 8.318, 6.823], [2.973, 9.512, 12.104], [0.597, 1.683, 16.245], [9.943, 7.774, 9.651], [2.735, 0.422, 9.809], [8.635, 5.38, 7.938], [1.447, 2.0, 6.069], [7.123, 9.653, 10.794], [3.642, 1.57, 12.01], [6.497, 9.472, 12.316], [9.804, 4.329, 11.715], [10.464, 1.552, 11.014], [1.71, 0.561, 5.349], [4.182, 3.156, 9.584], [1.837, 8.087, 15.369], [3.375, 7.465, 6.307], [9.518, 6.581, 5.728], [5.218, 1.788, 12.414], [7.717, 8.217, 6.403], [4.512, 5.735, 9.6], [3.365, 7.484, 7.932], [2.111, 4.739, 6.452], [1.638, 6.18, 11.052], [8.258, 4.146, 8.914], [6.875, 0.624, 7.463], [3.033, 4.495, 7.748], [9.944, 7.774, 8.017], [5.443, 2.937, 13.542], [0.008, 2.906, 11.9], [5.924, 9.937, 6.915], [8.842, 2.826, 8.162], [8.907, 7.018, 10.604], [4.935, 7.755, 5.851], [0.576, 4.932, 6.951], [10.242, 9.147, 5.822], [0.964, 7.285, 10.101], [8.403, 10.264, 9.948], [5.73, 2.688, 9.551], [5.98, 1.523, 8.455], [1.589, 1.406, 21.977], [3.824, 8.212, 11.712], [9.116, 4.31, 10.27], [5.269, 8.335, 12.459], [1.67, 0.915, 8.679], [10.326, 1.927, 6.192], [8.086, 10.448, 8.308], [1.044, 0.641, 11.829], [2.826, 6.901, 11.961], [8.142, 8.772, 21.24], [9.587, 5.609, 18.946], [1.46, 4.649, 25.647], [1.703, 3.667, 18.05], [8.465, 6.094, 24.117], [3.093, 10.314, 20.364], [8.51, 6.053, 21.88], [1.17, 6.84, 18.418], [3.159, 6.962, 17.998], [1.502, 9.088, 22.301], [6.708, 2.258, 23.641], [10.164, 5.382, 20.873], [1.453, 2.206, 25.584], [3.252, 7.528, 20.518], [3.209, 3.501, 25.223], [8.181, 7.005, 17.052], [6.71, 3.508, 25.227], [5.414, 1.6, 20.065], [4.963, 9.9, 25.643], [3.501, 1.838, 21.047], [10.207, 7.501, 23.626], [3.409, 9.103, 21.872], [8.327, 0.937, 21.932], [1.013, 5.493, 16.956], [10.204, 8.792, 21.658], [6.565, 0.137, 20.987], [6.713, 10.228, 23.83], [8.466, 9.906, 25.641], [10.176, 1.684, 21.488], [3.213, 4.972, 23.832], [0.271, 8.594, 17.872], [6.774, 7.186, 21.403], [10.21, 10.227, 23.82], [8.433, 3.904, 16.113], [3.208, 2.251, 23.636], [10.083, 3.422, 20.706], [4.963, 0.843, 24.121], [10.213, 8.755, 25.21], [1.461, 0.84, 24.109], [10.202, 2.255, 23.63], [1.688, 5.136, 19.574], [3.73, 0.835, 14.797], [1.391, 5.742, 22.043], [8.461, 2.213, 25.593], [4.963, 6.091, 24.12], [7.572, 3.283, 18.597], [3.214, 8.754, 25.214], [6.723, 7.506, 23.635], [3.216, 7.5, 23.631], [3.215, 10.224, 23.823], [4.957, 4.652, 25.651], [5.895, 2.257, 16.587], [4.764, 0.524, 22.12], [1.462, 7.458, 25.579], [3.585, 4.044, 17.473], [4.283, 6.007, 16.646], [8.038, 5.065, 17.684], [8.473, 7.462, 25.592], [6.712, 4.979, 23.838], [5.477, 8.831, 21.216], [8.461, 0.847, 24.115], [1.462, 6.086, 24.113], [3.2, 5.604, 21.198], [4.956, 2.209, 25.597], [3.927, 3.814, 20.714], [4.968, 7.459, 25.59], [8.462, 4.656, 25.648], [10.212, 4.973, 23.827], [5.043, 6.131, 21.986], [6.718, 8.756, 25.22], [10.208, 3.502, 25.219], [1.464, 9.9, 25.634], [1.613, 0.099, 18.731], [6.005, 5.149, 17.203], [9.753, 1.296, 15.462], [8.441, 8.497, 18.665], [10.368, 10.428, 20.364], [5.397, 3.19, 18.573], [2.462, 2.152, 19.216], [7.031, 6.261, 14.236], [3.422, 5.337, 15.03], [7.195, 4.205, 14.365], [3.495, 9.86, 17.867], [7.605, 8.912, 13.339], [6.79, 9.945, 19.129], [0.129, 7.462, 20.293], [1.386, 0.247, 16.403], [5.895, 0.374, 12.836], [3.402, 9.554, 15.789], [7.123, 8.043, 15.517], [10.33, 9.237, 15.734], [9.896, 7.435, 14.429], [1.292, 6.177, 14.837], [6.688, 7.056, 19.444], [8.304, 9.704, 16.667], [8.607, 6.971, 12.783], [0.176, 2.115, 17.804], [4.759, 8.543, 18.942], [5.094, 7.922, 16.337], [3.985, 2.743, 15.378], [8.008, 1.746, 16.988], [8.72, 4.651, 12.85]]}, "structure_after_r2SCAN": {"cell_angstrom": [10.5, 10.5, 31.0], "elements": "Si O Si O O O O O O Si O O O O Si Si O Si O Si O O O O Si O Si Si O O Si O O Si Si Si O O O Si O Si O O O Si Si Si Si O O O O O O O O O O O Si Si O O Si O O Si O O O O O O O Hf Hf O O Hf O O O Hf O O Hf O Hf O O Hf O Hf O O Hf Hf O O Hf O O Hf O O O O Hf Hf Hf O O O O O Hf O Hf O O O O O O O O Hf Hf O O O Hf Hf Hf O O O O O O Hf Hf O Sm O O Sm O Sm O O O Sm O O O O O O Sm Sm Sm O Sm O O Sm O Sm O Sm Sm O", "tags": "000101000011010100011110011110011111011001010010000110010001110111100011112121111121212121212111112212112121222211122122222112111221221212221222111111111111111111111111111111", "positions_angstrom": [[9.522, 5.212, 6.571], [1.116, 10.161, 7.781], [8.882, 2.516, 6.564], [2.168, 4.856, 10.231], [2.77, 6.05, 5.738], [6.018, 2.227, 11.047], [8.828, 3.955, 5.787], [6.67, 3.954, 9.137], [2.35, 8.626, 5.856], [1.227, 9.735, 6.192], [0.449, 5.456, 12.031], [1.114, 2.804, 15.748], [7.623, 1.512, 6.297], [4.283, 8.312, 10.152], [9.323, 7.994, 6.511], [3.443, 4.549, 9.28], [2.025, 3.406, 5.476], [4.542, 7.228, 9.021], [2.175, 1.933, 7.527], [2.551, 0.397, 11.421], [8.893, 1.06, 10.779], [0.547, 1.733, 9.512], [9.677, 9.295, 10.069], [5.944, 7.46, 8.203], [6.15, 8.318, 6.823], [2.93, 9.469, 12.086], [0.038, 1.594, 15.966], [9.897, 7.732, 9.632], [2.697, 0.339, 9.786], [8.635, 5.38, 7.938], [1.447, 2.0, 6.069], [7.079, 9.665, 10.798], [3.549, 1.588, 11.847], [6.427, 9.557, 12.315], [9.744, 4.287, 11.753], [10.434, 1.538, 10.998], [1.71, 0.561, 5.349], [4.179, 3.157, 9.553], [1.278, 7.829, 15.105], [3.375, 7.465, 6.307], [9.518, 6.581, 5.728], [5.084, 1.811, 12.329], [7.717, 8.217, 6.403], [4.502, 5.739, 9.606], [3.365, 7.484, 7.932], [2.111, 4.739, 6.452], [1.604, 6.138, 11.05], [8.258, 4.146, 8.914], [6.875, 0.624, 7.463], [3.033, 4.495, 7.748], [9.944, 7.774, 8.017], [5.186, 2.928, 13.471], [-0.028, 2.867, 11.915], [5.924, 9.937, 6.915], [8.842, 2.826, 8.162], [8.78, 6.914, 10.389], [4.935, 7.755, 5.851], [0.576, 4.932, 6.951], [10.242, 9.147, 5.822], [0.9, 7.249, 10.126], [8.379, 10.243, 9.947], [5.724, 2.695, 9.537], [5.98, 1.523, 8.455], [1.024, 1.116, 21.754], [3.802, 8.188, 11.677], [9.077, 4.26, 10.294], [5.246, 8.354, 12.444], [1.67, 0.915, 8.679], [10.326, 1.927, 6.192], [8.086, 10.448, 8.308], [0.98, 0.578, 11.792], [2.834, 6.87, 11.879], [7.556, 8.509, 21.127], [9.101, 5.464, 18.803], [0.898, 4.355, 25.456], [1.168, 3.498, 17.875], [7.903, 5.8, 23.926], [2.566, 9.987, 20.102], [7.959, 5.77, 21.71], [0.682, 6.657, 18.326], [2.624, 6.816, 17.801], [0.948, 8.859, 22.135], [6.146, 1.964, 23.45], [9.622, 5.136, 20.712], [0.891, 1.912, 25.393], [2.644, 7.239, 20.338], [2.646, 3.207, 25.032], [7.74, 6.907, 16.868], [6.148, 3.214, 25.036], [4.851, 1.301, 19.958], [4.401, 9.606, 25.452], [2.943, 1.551, 20.871], [9.645, 7.207, 23.435], [2.849, 8.816, 21.667], [7.778, 0.673, 21.766], [0.502, 5.292, 16.892], [9.642, 8.56, 21.537], [6.024, -0.18, 20.883], [6.151, 9.934, 23.639], [7.904, 9.612, 25.45], [9.612, 1.441, 21.305], [2.651, 4.678, 23.64], [-0.161, 8.406, 17.678], [6.221, 6.882, 21.205], [9.647, 9.933, 23.629], [8.061, 3.864, 16.236], [2.646, 1.957, 23.444], [9.561, 3.17, 20.497], [4.401, 0.549, 23.93], [9.651, 8.461, 25.018], [0.898, 0.546, 23.918], [9.64, 1.961, 23.438], [1.178, 4.904, 19.441], [3.221, 0.765, 14.433], [0.819, 5.487, 21.877], [7.899, 1.919, 25.402], [4.401, 5.796, 23.929], [6.96, 3.28, 18.627], [2.652, 8.459, 25.022], [6.161, 7.212, 23.444], [2.654, 7.206, 23.44], [2.653, 9.93, 23.632], [4.395, 4.358, 25.46], [5.404, 2.065, 16.503], [4.173, 0.176, 21.942], [0.9, 7.164, 25.388], [3.045, 3.963, 17.319], [3.724, 5.845, 16.404], [7.416, 5.039, 17.716], [7.91, 7.168, 25.401], [6.15, 4.685, 23.647], [4.927, 8.509, 20.985], [7.899, 0.553, 23.924], [0.9, 5.792, 23.922], [2.628, 5.332, 21.053], [4.394, 1.914, 25.406], [3.367, 3.528, 20.645], [4.406, 7.165, 25.399], [7.9, 4.362, 25.457], [9.65, 4.679, 23.636], [4.493, 5.862, 21.794], [6.156, 8.462, 25.028], [9.646, 3.208, 25.028], [0.902, 9.606, 25.443], [1.01, -0.069, 18.453], [5.522, 5.032, 16.678], [9.151, 1.355, 15.208], [8.054, 8.356, 18.582], [9.737, 10.166, 20.182], [4.791, 2.977, 18.526], [2.007, 1.984, 19.022], [6.502, 6.205, 13.934], [2.915, 5.153, 14.794], [6.892, 4.165, 14.419], [2.954, 9.845, 17.514], [7.506, 9.029, 13.378], [6.289, 9.766, 19.006], [-0.42, 7.261, 20.16], [0.803, 0.138, 16.014], [5.747, 0.412, 12.804], [2.84, 9.403, 15.4], [6.566, 7.942, 15.378], [9.742, 9.038, 15.434], [9.351, 7.158, 14.246], [0.652, 5.811, 14.69], [6.32, 6.582, 19.248], [7.835, 9.643, 16.603], [8.096, 6.907, 12.529], [-0.308, 1.889, 17.592], [4.132, 8.455, 18.671], [4.501, 7.79, 16.175], [3.55, 2.668, 15.187], [7.547, 1.591, 16.967], [8.671, 4.604, 12.896]]}, "notes_on_the_results": {"known_limit": "Where our DFT code holds a lanthanide's 4f shell in the core, it uses pslibrary's PAW files with an added f projector. That projector was set by agreement with VASP, so a repeat in VASP isn't wholly independent. "}, "run_times": ["melt and quench of 2 cells with the learned potential PET-MAD, 64 runs (174 atoms): 2,109 to 6,602 s each on 4 vCPUs (AMD EPYC, Intel Xeon).", "r²SCAN relaxation in our DFT code, 126 runs (174 atoms): 210 to 1,578 s each on 16 vCPUs (AMD EPYC, Intel Xeon).", "HSE06 single point in our DFT code, 4 runs (174 atoms): 785 to 1,140 s each on 16 vCPUs (AMD EPYC, Intel Xeon)."]}